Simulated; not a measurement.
{"material": "amorphous Co₈₃P₁₇", "nominal_atomic_percent": {"Co": 83.0, "P": 17.0}, "how_its_cells_were_made": "The learned potential PET-OMat-S 1.0 cooled 4 melts of about 100 atoms (starting temperature 1600 K) at 17 to 18 K/ps, with its pressure corrected to DFT's, to 45% of their starting temperature, and then to 300 K in a few ps. VASP, in r²SCAN at one k-point, with collinear spin from a ferromagnetic start, then relaxed each glass's atoms and volume at 0 K. So fast a quench leaves more disorder than a real glass has, and the composition may really crystallise or unmix.", "cell": "Number 4 of 4. One cell's values scatter about the glass's.", "atoms_in_the_cell": {"Co": 83, "P": 17}, "structure": {"method": "A learned potential's quench, relaxed in r²SCAN by VASP.", "cubic_cell_side_angstrom": 10.295, "positions_angstrom": {"Co": [[6.42, 8.05, 6.85], [10.24, 2.0, 2.02], [4.44, 6.82, 7.72], [3.68, 0.39, 2.12], [3.05, 5.02, 9.6], [2.99, 8.46, 1.67], [2.48, 9.53, 4.08], [6.84, 9.44, 4.5], [1.71, 1.66, 5.91], [3.84, 5.13, 5.91], [5.34, 3.71, 3.98], [3.14, 3.18, 7.68], [5.65, 1.4, 0.81], [4.74, 8.81, 3.34], [8.55, 0.69, 5.69], [0.92, 5.58, 2.98], [4.42, 9.27, 8.21], [5.1, 4.51, 8.01], [1.9, 3.84, 1.59], [8.93, 7.31, 8.75], [5.82, 2.21, 8.45], [1.43, 4.04, 6.16], [9.54, 2.98, 6.13], [0.18, 1.01, 4.2], [6.32, 4.92, 1.63], [5.21, 6.04, 3.6], [7.54, 3.77, 7.71], [9.8, 6.39, 0.91], [0.39, 7.2, 6.89], [1.17, 10.06, 2.11], [0.57, 4.58, 9.91], [6.36, 0.39, 6.76], [6.94, 6.03, 8.26], [4.55, 3.42, 10.25], [8.15, 7.16, 4.43], [3.97, 1.16, 9.43], [7.46, 4.83, 3.73], [9.17, 8.4, 2.37], [8.38, 1.51, 8.31], [2.19, 2.7, 9.71], [3.63, 7.45, 9.86], [9.76, 5.31, 5.09], [0.47, 8.51, 0.19], [8.38, 9.19, 10.11], [8.79, 8.52, 6.37], [8.27, 0.57, 3.02], [6.31, 5.47, 5.91], [6.78, 9.38, 1.58], [2.67, 7.64, 5.91], [4.2, 2.82, 2.22], [2.41, 9.86, 10.12], [8.75, 2.76, 3.83], [1.9, 0.65, 8.11], [8.04, 1.4, 0.56], [7.51, 6.98, 0.75], [8.96, 4.05, 1.66], [0.65, 3.44, 3.96], [4.68, 9.27, 5.69], [6.43, 0.15, 9.34], [4.72, 9.45, 0.37], [8.44, 5.1, 9.77], [5.38, 5.74, 9.95], [10.16, 9.38, 8.28], [2.95, 6.96, 3.49], [2.95, 4.41, 3.72], [3.93, 5.21, 1.68], [9.78, 5.03, 7.65], [0.47, 2.85, 8.17], [0.65, 9.61, 5.94], [0.44, 7.73, 4.41], [2.18, 5.73, 7.63], [6.72, 1.68, 4.6], [6.92, 3.42, 10.17], [6.95, 2.74, 2.32], [6.19, 8.02, 9.38], [2.11, 8.3, 8.25], [4.12, 1.11, 7.02], [5.15, 7.29, 1.41], [5.44, 2.95, 6.24], [1.96, 6.31, 0.9], [0.29, 0.95, 10.0], [2.27, 1.88, 3.43], [4.4, 1.08, 4.5]], "P": [[2.74, 9.81, 6.4], [9.1, 5.95, 2.93], [3.4, 2.91, 5.28], [5.84, 0.66, 2.88], [7.48, 3.54, 5.5], [9.16, 9.3, 4.39], [9.46, 10.26, 1.32], [2.08, 1.57, 1.2], [1.64, 5.9, 5.09], [1.03, 7.75, 2.31], [8.35, 6.41, 6.52], [10.18, 1.02, 7.14], [9.32, 2.94, 9.9], [4.82, 7.15, 5.42], [6.69, 7.6, 2.95], [7.82, 9.45, 7.98], [0.78, 6.67, 9.17]]}}, "density": {"method": "The volume that VASP's r²SCAN gave after the learned potential's quench.", "known_error": "Against 31 measured amorphous metals it was 3% high on average, and its root-mean-square error in a change was 9%.", "g_per_cm3": 8.24}}